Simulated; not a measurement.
{"formula": "Ba2ZrF8", "space_group": "Pnma", "property": "electric field gradients and quadrupole couplings", "method": {"name": "r²SCAN", "program": "dft", "known_error": "In our tests on 74 crystals, 83 quadrupole couplings of various elements lay typically 10% from the measured ones, and within 25% four times in five, though small ones can be far off."}, "notes": ["The gradients are for atoms at rest. Vzz is the tensor's principal value of largest size. A coupling is the size of eQVzz/h, for the isotope's tabulated quadrupole moment Q (Stone, IAEA, INDC(NDS)-0833, 2021). A site's number counts its element's sites in the structure's order.", "The remaining notes are on the crystal's structure and ground state.", "The gap of a halide in r²SCAN is typically 25 to 35% too narrow, by our tests."], "values": {"sites": {"Ba1": {"Vzz_1e21_V_per_m2": 6.13, "asymmetry": 0.56, "Vzz_axis": "at 48° to its shortest bond (to F)", "isotope": "137Ba", "quadrupole_coupling_size_MHz": 35.0, "highest_NQR_line_MHz": 18.4}, "Ba2": {"Vzz_1e21_V_per_m2": -6.61, "asymmetry": 0.72, "Vzz_axis": "at 31° to its shortest bond (to F)", "isotope": "137Ba", "quadrupole_coupling_size_MHz": 37.7, "highest_NQR_line_MHz": 20.4}, "Zr": {"Vzz_1e21_V_per_m2": 5.03, "asymmetry": 0.66, "isotope": "91Zr", "quadrupole_coupling_size_MHz": 21.4, "highest_NQR_line_MHz": 6.0}, "F1": {"Vzz_1e21_V_per_m2": 4.05, "asymmetry": 0.12}, "F2": {"Vzz_1e21_V_per_m2": 4.64, "asymmetry": 0.3}, "F3": {"Vzz_1e21_V_per_m2": 3.59, "asymmetry": 0.63}, "F4": {"Vzz_1e21_V_per_m2": 4.14, "asymmetry": 0.56}, "F5": {"Vzz_1e21_V_per_m2": 4.14, "asymmetry": 0.34}}}, "structure": {"cell": {"a": 9.696, "b": 5.609, "c": 11.921}, "sites": [["Ba", "4c", 0.0547, 0.25, 0.1604], ["Ba", "4c", 0.1389, 0.25, 0.5585], ["Zr", "4c", 0.2574, 0.25, 0.8586], ["F", "4c", 0.3524, 0.25, 0.0254], ["F", "4c", 0.3649, 0.25, 0.692], ["F", "8d", 0.0923, 0.0115, 0.363], ["F", "8d", 0.1428, 0.0153, 0.9621], ["F", "8d", 0.1575, 0.0103, 0.7539]], "relaxed_in": "r²SCAN", "starting_structure": "a calculated one from the Materials Project"}, "ground_state": {"method": "r²SCAN", "program": "dft", "energy_above_hull_meV_per_atom": 0, "magnetic_order": "none"}, "run_times": {"this_property": ["r²SCAN single point with electric field gradients (44 atoms, 60 k-points): 13 s on 16 vCPUs (AMD EPYC)."]}}